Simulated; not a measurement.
{"formula": "Rb2LiTlBr5", "space_group": "Cmc2_1", "property": "electric field gradients and quadrupole couplings", "method": {"name": "r²SCAN+rVV10", "program": "dft", "known_error": "In our tests on 74 crystals, none a known magnet or with a U, 83 quadrupole couplings lay typically 10% from the measured ones, but small ones can be far off, and in four salts with nearly degenerate d orbitals Fe's Mössbauer splittings were mostly 1.6 to 3 times too large."}, "notes": ["The gradients are for atoms at rest. Vzz is the tensor's principal value of largest size. A coupling is the size of eQVzz/h, for the isotope's tabulated quadrupole moment Q (Stone, IAEA, INDC(NDS)-0833, 2021). A site's number counts its element's sites in the structure's order.", "Spin–orbit coupling is left out, which can move the gradients at and beside Tl. In our tests it moved some heavy elements' by next to nothing, and Bi's in Bi₂Se₃ by over half.", "We haven't compared a gradient at Tl with measurement, so the known error doesn't cover it.", "The gradients are those of the magnetic state, whose order, uneven filling of the orbitals or slight distortion can give a site a gradient or an asymmetry that the structure's symmetry forbids. Where it makes a site's atoms differ, the largest is given. An NQR line leaves out the hyperfine field of that order, which would split it.", "The remaining notes are on the crystal's structure and ground state.", "A non-collinear magnetic order, of which none was calculated, may be lower.", "r²SCAN+rVV10 can choose the wrong magnetic order, or give one to a crystal that really has none."], "caution": "Some of these results are doubtful; see the notes after them.", "structure": {"cell": {"a": 4.629, "b": 19.152, "c": 13.238}, "sites": [["Rb", "4a", 0, 0.1081, 0], ["Rb", "4a", 0, 0.1243, 0.3794], ["Li", "4a", 0, 0.4419, 0.2487], ["Tl", "4a", 0, 0.2096, 0.6718], ["Br", "4a", 0, 0.053, 0.6625], ["Br", "4a", 0, 0.2875, 0.0276], ["Br", "4a", 0, 0.3086, 0.3197], ["Br", "4a", 0, 0.3585, 0.6872], ["Br", "4a", 0, 0.5015, 0.412]], "relaxed_in": "r²SCAN+rVV10", "starting_structure": "a calculated one from the Alexandria database"}, "values": {"sites": {"Rb1": {"Vzz_1e21_V_per_m2": 3.0, "asymmetry": 0.5, "isotope": "87Rb", "quadrupole_coupling_size_MHz": 9.7, "highest_NQR_line_MHz": 5.05}, "Rb2": {"Vzz_1e21_V_per_m2": 2.5, "asymmetry": 0.58, "isotope": "87Rb", "quadrupole_coupling_size_MHz": 8.07, "highest_NQR_line_MHz": 4.26}, "Li": {"Vzz_1e21_V_per_m2": 0.096, "asymmetry": 0.39, "isotope": "7Li", "quadrupole_coupling_size_MHz": 0.093, "highest_NQR_line_MHz": 0.048}, "Tl": {"Vzz_1e21_V_per_m2": -10.1, "asymmetry": 1.0}, "Br1": {"Vzz_1e21_V_per_m2": 14.1, "asymmetry": 0.68, "Vzz_axis": "along b", "isotope": "79Br", "quadrupole_coupling_size_MHz": 105, "highest_NQR_line_MHz": 56.4}, "Br2": {"Vzz_1e21_V_per_m2": 20.3, "asymmetry": 0.59, "Vzz_axis": "along a", "isotope": "79Br", "quadrupole_coupling_size_MHz": 151, "highest_NQR_line_MHz": 80.1}, "Br3": {"Vzz_1e21_V_per_m2": 15.2, "asymmetry": 0.3, "Vzz_axis": "along a", "isotope": "79Br", "quadrupole_coupling_size_MHz": 114, "highest_NQR_line_MHz": 57.6}, "Br4": {"Vzz_1e21_V_per_m2": 24.1, "asymmetry": 0.02, "Vzz_axis": "along b (towards a neighbouring Tl)", "isotope": "79Br", "quadrupole_coupling_size_MHz": 180, "highest_NQR_line_MHz": 89.9}, "Br5": {"Vzz_1e21_V_per_m2": 2.74, "asymmetry": 0.06, "Vzz_axis": "towards a neighbouring Li", "isotope": "79Br", "quadrupole_coupling_size_MHz": 20.5, "highest_NQR_line_MHz": 10.2}}}, "ground_state": {"method": "r²SCAN+rVV10", "program": "dft", "energy_above_hull_meV_per_atom": 55, "magnetic_order": "antiferromagnetic"}, "notes_on_the_results": {"notes": ["By Löwdin's projections, Br2's p orbital along the axis of Vzz holds 1.69 electrons, and the two across it 1.88 each on average; Br3's p orbital along the axis of Vzz holds 1.72 electrons, and the two across it 1.88 each on average; Br4's p orbital along the axis of Vzz holds 1.67 electrons, and the two across it 1.93 each on average. These counts move charge from anions to cations, so they compare only between sites with like neighbours, and to about 0.03 electron. In our tests such counts followed large changes of a gradient, but not always those of about 10%.", "Where the asymmetry is near 1, Vzz's sign and axis say little.", "The remaining notes are on the crystal's structure and ground state.", "The ground state's band edges weren't searched for again with spin–orbit coupling, so its gap with that may be too wide.", "In r²SCAN+rVV10, a gap as narrow as this crystal's is often half the real one, or less.", "By the formula's charges, its Tl has a partly filled s shell, so in the real crystal those ions may split into two valences, and have no moments. In our tests the lowest forms of BaBiO₃, SrBiO₃ and BiO₂ had two Bi sites and no moments."]}, "run_times": {"this_property": ["r²SCAN+rVV10 single point with electric field gradients (36 atoms, 96 k-points, spin-polarised): 9.0 min on 16 vCPUs (Intel Xeon).", "r²SCAN+rVV10 single point (36 atoms, 96 k-points, spin-polarised): 13 min on 16 vCPUs (Intel Xeon).", "Together these used 5.8 vCPU-hours."]}}